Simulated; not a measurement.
{"material": "amorphous SiO₂/largely crystalline HfO₂ with an oxide layer of 50% Ca and 50% Sm", "family": "dipole layers between amorphous silica and largely crystalline hafnia", "design": {"dopant": "Sm", "codopant": "Ca", "share": 50}, "added_cations_1e14_per_cm2": {"Ca": 3.63, "Sm": 3.63}, "method": "Learned potentials made this structure. NEP89 quenched the two films, and PET-MAD relaxed them, and then, with every mass set to 25 u, melted the middle of the stack at 5000 K, held it at 3200 K for 4.5 ps, cooled it to 1400 K in 9 ps and then to 100 K, and relaxed it. r²SCAN in our DFT code at 500 eV (PAW, Γ point, dipole correction) then relaxed it for up to 12 steps, towards 0.12 eV/Å. Atoms tagged 0 stayed where the potentials put them, and those tagged 2 moved as one body. The undoped stacks' and crystalline oxides' values were calculated beforehand in our DFT code, with the same PAW files. A threshold shift is the vacuum step of a blank, which is the same stack with a layer of HfO₂, less this stack's. The learned potential is poor for open 4f shells, so it melted Y in place of Sm, and only the DFT relaxation tells the two apart. There Sm is trivalent, with its 4f electrons held in the core, so their levels are left out of the gap.", "check_against_measurements": "This method missed its check: for six elements, differences between mean shifts were 0.32 V off, where 0.25 was allowed and predicting no change gives 0.44. That supports a large change's direction, and not its size. The other quantities are unchecked. No measured shift was compared for Ca. No measured shift was compared for Sm.", "limits": "There is no silicon channel, gate metal or fixed charge, and the layer was put at the interface by hand. The potentials have no explicit long-range electrostatics. PET-MAD's energies favour large dipoles more than r²SCAN's do, so it probably exaggerates differences between layers. The slab's free faces can set its gap. The melt's height is fixed by an assumed volume for each oxide, which the added thickness mostly repeats.", "note": "This is one small glass. Its step scatters from glass to glass by 0.6 to 1.2 V, depending on the layer, so only the mean of many is a prediction. A state's shares are as our DFT code divides it among the atoms, and another division would give other shares.", "caution": "Some of these results are doubtful; see the notes after them.", "zero_of_the_shifts": "The blank only adds HfO₂ to HfO₂, which should shift nothing, yet its vacuum step lies 0.26 ± 0.05 V from that of the stack with no layer, for an unknown cause. So the zero of these shifts is unsure by about that much, and those from the blank were mostly more negative than the measured ones.", "threshold_shift_of_all_cells_V": {"mean": -0.645, "standard_error": 0.078, "cells": 128, "mean_from_the_stack_with_no_layer": -0.38}, "r2SCAN": {"vacuum_step_hafnia_less_silica_eV": -1.01, "slab_gap_eV": 3.744, "highest_filled_state_shares": {"O": 0.94, "Si": 0.01, "Hf": 0.02, "Ca": 0.02, "Sm": 0.0}, "lowest_empty_state_shares": {"O": 0.39, "Si": 0.0, "Hf": 0.61, "Ca": 0.0, "Sm": 0.0}, "threshold_shift_V": -0.266, "largest_force_left_eV_per_angstrom": 0.108, "dopants": {"Ca": {"effective_coordination_number": 4.5, "oxygen_bond_angstrom": 2.351, "share_of_its_oxygens_on_Si": 0.71, "share_of_its_oxygens_on_Hf": 0.36}, "Sm": {"effective_coordination_number": 5.53, "oxygen_bond_angstrom": 2.312, "share_of_its_oxygens_on_Si": 0.3, "share_of_its_oxygens_on_Hf": 0.75}}, "Si_O_Si_bridges": 42, "oxygens_on_one_Si": 12, "O_O_bonds": 0}, "structure_from_the_learned_potentials": {"cell_angstrom": [10.5, 10.5, 29.0], "elements": "O O O O O O Si O Si Si Si O O O O O Si Si Si O O O O O O Si Si Si O O O Si O O O O Si O O O O Si O O O O Si Si O O Si Si O O Si O O O O O Si Si Si Si O O O Si O O O Si O O Hf O O Hf Hf Hf O O O Hf O O O O Hf O O O Hf O O Hf O O O O Hf O Hf O O Hf O O O O O O Hf Hf Hf O Hf Hf O O O Hf Hf O Hf O O O Hf O Hf O O O O O O O O Hf Hf O O Hf Ca O O Ca Ca O Sm O Sm O O O Sm O O Ca Sm O", "tags": "010001100100101110101101100111011110100001101111011100001100000110101010222211121121122122122121222111221222211122111111122211121211212121222211111111111111111111", "positions_angstrom": [[2.609, 7.785, 8.185], [7.691, 4.721, 11.724], [5.663, 5.964, 8.402], [4.306, 8.141, 6.237], [8.296, 1.01, 6.074], [5.797, 6.556, 11.638], [8.846, 2.204, 10.864], [8.242, 5.737, 7.397], [5.286, 4.387, 8.336], [9.095, 4.543, 12.523], [10.488, 8.053, 6.351], [6.395, 3.799, 7.327], [0.964, 2.898, 15.393], [2.153, 3.563, 5.617], [5.61, 4.279, 10.016], [1.128, 9.714, 9.535], [1.052, 5.832, 11.114], [8.825, 5.439, 5.911], [1.253, 8.154, 9.017], [3.838, 4.085, 7.674], [4.187, 1.661, 9.192], [2.337, 6.045, 12.031], [0.274, 1.742, 5.907], [0.76, 0.374, 16.15], [6.841, 0.215, 12.989], [6.728, 1.001, 6.404], [0.624, 3.317, 6.151], [5.768, 7.074, 13.232], [7.598, 6.418, 9.766], [7.293, 2.031, 11.138], [6.477, 1.127, 8.032], [5.292, 0.551, 9.026], [9.345, 3.152, 9.604], [4.734, 1.612, 12.271], [6.85, 8.146, 13.764], [6.797, 8.0, 7.421], [0.426, 3.378, 9.251], [1.538, 8.068, 5.833], [9.853, 0.628, 8.101], [2.889, 5.972, 6.162], [6.051, 10.086, 5.98], [2.904, 6.478, 13.528], [1.17, 1.93, 9.551], [4.785, 4.361, 5.257], [4.604, 2.716, 14.634], [2.469, 2.621, 12.622], [1.84, 1.572, 15.82], [0.242, 0.562, 9.452], [9.567, 6.902, 5.613], [1.249, 4.477, 10.146], [6.178, 0.947, 11.781], [6.639, 5.507, 10.769], [9.976, 4.324, 5.581], [4.895, 9.647, 8.302], [7.15, 6.618, 8.214], [6.222, 2.207, 5.42], [10.177, 5.596, 11.907], [0.983, 7.181, 10.246], [7.487, 4.775, 5.148], [0.604, 3.731, 7.705], [3.409, 4.463, 6.14], [5.507, 8.925, 6.983], [6.265, 3.812, 5.706], [3.675, 2.044, 13.541], [4.176, 7.479, 13.391], [0.049, 7.833, 8.003], [9.324, 8.643, 14.884], [2.859, 7.511, 6.602], [9.088, 4.624, 14.099], [9.984, 9.557, 6.002], [5.875, 0.053, 10.469], [9.77, 0.587, 6.494], [8.885, 3.583, 21.838], [1.892, 8.834, 21.845], [7.135, 10.248, 22.323], [3.635, 1.188, 23.852], [0.106, 10.022, 20.153], [6.918, 0.559, 18.143], [1.877, 8.559, 19.708], [5.387, 2.335, 23.426], [0.183, 7.397, 20.051], [7.117, 10.485, 16.278], [3.641, 8.879, 23.803], [3.688, 0.704, 18.467], [3.558, 2.184, 19.826], [1.888, 6.112, 22.035], [7.138, 6.439, 23.848], [0.223, 4.662, 20.226], [7.137, 4.998, 22.322], [1.888, 3.584, 21.841], [7.205, 4.974, 16.378], [5.39, 3.581, 21.839], [3.636, 10.247, 22.327], [8.539, 6.934, 18.724], [8.887, 8.832, 21.842], [3.691, 5.988, 18.499], [0.138, 6.438, 23.85], [5.386, 0.86, 22.038], [7.137, 1.189, 23.848], [8.839, 1.436, 17.929], [7.911, 10.055, 14.541], [2.654, 1.874, 17.164], [8.886, 2.336, 23.423], [3.638, 3.63, 23.797], [5.251, 4.475, 18.153], [1.889, 7.583, 23.427], [1.888, 0.862, 22.037], [0.136, 1.19, 23.85], [3.639, 6.437, 23.848], [5.158, 9.801, 18.156], [0.545, 2.072, 19.354], [3.612, 4.731, 20.179], [0.137, 10.249, 22.326], [3.638, 4.998, 22.322], [7.158, 5.507, 18.267], [5.668, 6.981, 18.6], [5.418, 3.184, 19.692], [1.902, 3.473, 19.744], [7.054, 4.596, 20.115], [1.777, 4.665, 18.124], [7.01, 1.926, 19.84], [5.388, 7.584, 23.423], [1.887, 2.335, 23.425], [0.136, 8.88, 23.801], [5.263, 8.6, 19.728], [3.661, 9.992, 20.225], [7.21, 9.59, 19.832], [8.887, 0.859, 22.035], [0.012, 5.95, 18.527], [5.386, 8.832, 21.839], [9.09, 8.601, 19.693], [3.64, 5.837, 16.554], [5.388, 6.11, 22.033], [9.747, 9.201, 17.874], [7.135, 8.881, 23.798], [5.372, 1.824, 17.981], [7.137, 3.632, 23.8], [1.826, 7.224, 18.142], [0.134, 3.631, 23.797], [0.137, 4.999, 22.323], [8.888, 7.584, 23.426], [8.888, 6.111, 22.036], [2.015, 9.967, 18.243], [0.154, 0.474, 18.147], [0.45, 1.644, 13.342], [1.745, 7.115, 14.494], [9.578, 3.0, 12.107], [8.918, 3.054, 15.816], [8.19, 6.551, 14.966], [6.128, 5.758, 14.085], [8.954, 2.988, 19.702], [2.679, 1.005, 14.504], [1.71, 5.096, 15.783], [3.582, 7.476, 19.963], [9.709, 0.786, 10.725], [9.069, 4.443, 18.13], [0.578, 8.377, 15.983], [9.057, 1.175, 14.444], [10.417, 6.299, 16.497], [3.432, 2.99, 10.665], [5.12, 4.577, 15.538], [3.242, 5.044, 14.174]]}, "structure_after_r2SCAN": {"cell_angstrom": [10.5, 10.5, 29.0], "elements": "O O O O O O Si O Si Si Si O O O O O Si Si Si O O O O O O Si Si Si O O O Si O O O O Si O O O O Si O O O O Si Si O O Si Si O O Si O O O O O Si Si Si Si O O O Si O O O Si O O Hf O O Hf Hf Hf O O O Hf O O O O Hf O O O Hf O O Hf O O O O Hf O Hf O O Hf O O O O O O Hf Hf Hf O Hf Hf O O O Hf Hf O Hf O O O Hf O Hf O O O O O O O O Hf Hf O O Hf Ca O O Ca Ca O Sm O Sm O O O Sm O O Ca Sm O", "tags": "010001100100101110101101100111011110100001101111011100001100000110101010222211121121122122122121222111221222211122111111122211121211212121222211111111111111111111", "positions_angstrom": [[2.609, 7.785, 8.185], [7.859, 4.59, 11.665], [5.663, 5.964, 8.402], [4.306, 8.141, 6.237], [8.296, 1.01, 6.074], [5.886, 6.33, 11.688], [8.89, 2.084, 10.888], [8.242, 5.737, 7.397], [5.286, 4.387, 8.336], [9.237, 4.371, 12.518], [10.488, 8.053, 6.351], [6.395, 3.799, 7.327], [1.097, 2.187, 15.416], [2.153, 3.563, 5.617], [5.71, 4.205, 9.978], [1.133, 9.64, 9.55], [1.146, 5.697, 11.086], [8.825, 5.439, 5.911], [1.258, 8.088, 9.031], [3.838, 4.085, 7.674], [4.255, 1.634, 9.319], [2.504, 5.752, 11.934], [0.274, 1.742, 5.907], [0.856, -0.34, 16.175], [6.985, -0.145, 12.941], [6.728, 1.001, 6.404], [0.624, 3.317, 6.151], [5.859, 6.732, 13.296], [7.627, 6.373, 9.757], [7.356, 1.88, 11.26], [6.477, 1.127, 8.032], [5.338, 0.52, 9.055], [9.364, 3.041, 9.619], [4.823, 1.267, 12.334], [6.913, 7.815, 13.827], [6.797, 8.0, 7.421], [0.442, 3.28, 9.23], [1.538, 8.068, 5.833], [9.853, 0.628, 8.101], [2.889, 5.972, 6.162], [6.051, 10.086, 5.98], [3.059, 6.013, 13.478], [1.194, 1.841, 9.503], [4.785, 4.361, 5.257], [4.394, 2.108, 14.757], [2.468, 2.13, 12.609], [1.944, 0.819, 15.766], [0.256, 0.487, 9.437], [9.567, 6.902, 5.613], [1.29, 4.36, 10.114], [6.293, 0.686, 11.812], [6.758, 5.375, 10.753], [9.976, 4.324, 5.581], [4.895, 9.647, 8.302], [7.15, 6.618, 8.214], [6.222, 2.207, 5.42], [10.307, 5.46, 11.937], [1.067, 7.078, 10.259], [7.487, 4.775, 5.148], [0.604, 3.731, 7.705], [3.409, 4.463, 6.14], [5.507, 8.925, 6.983], [6.265, 3.812, 5.706], [3.634, 1.473, 13.524], [4.266, 7.1, 13.483], [0.049, 7.833, 8.003], [9.427, 8.138, 14.873], [2.859, 7.511, 6.602], [9.234, 4.359, 14.096], [9.984, 9.557, 6.002], [6.006, -0.075, 10.418], [9.77, 0.587, 6.494], [9.09, 2.692, 21.89], [2.097, 7.943, 21.897], [7.34, 9.357, 22.375], [3.84, 0.297, 23.904], [0.315, 9.172, 20.196], [7.077, -0.263, 18.18], [2.083, 7.719, 19.751], [5.592, 1.444, 23.478], [0.385, 6.558, 20.1], [7.233, 9.858, 16.26], [3.846, 7.988, 23.855], [3.855, -0.137, 18.441], [3.729, 1.331, 19.812], [2.094, 5.221, 22.087], [7.343, 5.548, 23.899], [0.431, 3.816, 20.256], [7.342, 4.106, 22.374], [2.093, 2.693, 21.893], [7.433, 4.345, 16.372], [5.595, 2.69, 21.891], [3.842, 9.356, 22.379], [8.741, 6.08, 18.82], [9.092, 7.941, 21.893], [3.895, 5.157, 18.547], [0.344, 5.547, 23.902], [5.591, -0.031, 22.09], [7.343, 0.298, 23.9], [9.015, 0.534, 18.033], [8.034, 9.588, 14.514], [2.88, 0.964, 17.056], [9.091, 1.444, 23.475], [3.844, 2.739, 23.849], [5.46, 3.658, 18.153], [2.094, 6.692, 23.479], [2.093, -0.029, 22.089], [0.342, 0.299, 23.902], [3.844, 5.546, 23.9], [5.346, 8.959, 18.18], [0.817, 1.223, 19.339], [3.836, 3.869, 20.219], [0.342, 9.358, 22.378], [3.843, 4.106, 22.374], [7.358, 4.694, 18.316], [5.891, 6.159, 18.66], [5.586, 2.34, 19.706], [2.114, 2.65, 19.783], [7.249, 3.732, 20.143], [2.016, 3.825, 18.143], [7.131, 1.049, 19.887], [5.593, 6.693, 23.475], [2.092, 1.444, 23.477], [0.342, 7.989, 23.853], [5.458, 7.777, 19.771], [3.839, 9.136, 20.244], [7.398, 8.728, 19.9], [9.092, -0.032, 22.087], [0.233, 5.133, 18.573], [5.591, 7.941, 21.891], [9.281, 7.758, 19.755], [3.841, 5.159, 16.578], [5.593, 5.218, 22.085], [9.88, 8.375, 17.93], [7.34, 7.99, 23.85], [5.539, 1.003, 18.002], [7.342, 2.741, 23.852], [2.033, 6.353, 18.233], [0.34, 2.74, 23.849], [0.342, 4.108, 22.375], [9.093, 6.693, 23.478], [9.093, 5.22, 22.088], [2.185, 9.086, 18.219], [0.328, -0.355, 18.188], [0.453, 1.195, 13.258], [1.848, 6.485, 14.447], [9.705, 2.827, 12.104], [9.128, 2.646, 15.826], [8.236, 6.135, 15.082], [6.27, 5.397, 14.098], [9.149, 2.126, 19.73], [2.644, 0.316, 14.337], [1.907, 4.382, 15.724], [3.794, 6.621, 20.003], [9.735, 0.66, 10.72], [9.266, 3.618, 18.095], [0.736, 7.722, 15.987], [9.156, 0.74, 14.458], [10.598, 5.56, 16.555], [3.516, 2.917, 10.838], [5.331, 3.951, 15.488], [3.478, 4.554, 13.997]]}, "notes_on_the_results": {"known_limit": "Where our DFT code holds a lanthanide's 4f shell in the core, it uses pslibrary's PAW files with an added f projector. That projector was set by agreement with VASP, so a repeat in VASP isn't wholly independent. "}, "run_times": ["melt and quench of 2 cells with the learned potential PET-MAD, 64 runs (162 atoms): 2,143 to 5,808 s each on 4 vCPUs (AMD EPYC, Intel Xeon).", "r²SCAN relaxation in our DFT code, 128 runs (162 atoms): 126 to 911 s each on 16 vCPUs (AMD EPYC, Intel Xeon).", "HSE06 single point in our DFT code, 4 runs (162 atoms): 661 to 1,191 s each on 16 vCPUs (AMD EPYC, Intel Xeon)."]}